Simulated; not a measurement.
{"formula": "Sr2Ge2Se5", "space_group": "P2_1/c", "property": "point defect", "of": {"defect": "F on Se's site", "site": ["Se", "4e", 0.3224, 0.5079, 0.286]}, "method": {"name": "HSE06 supercell at one k-point, with the atoms held where r²SCAN+rVV10 left them after a search in PBEsol, and corrected for its size", "program": "VASP 6.6.1, with our DFT code for the band gap and the permittivities, and pydefect 0.10.1 for the correction"}, "notes": ["Only the nearest neighbours are listed, so longer bonds may be left out.", "The remaining notes are on the crystal's structure and ground state.", "The gap in r²SCAN+rVV10 is typically 20 to 30% too narrow, by our tests."], "caution": "Some of these results are doubtful; see the notes after them.", "structure": {"cell": {"a": 8.451, "b": 12.29, "c": 12.094, "beta": 130.58}, "sites": [["Sr", "4e", 0.0142, 0.1625, 0.4685], ["Sr", "4e", 0.4597, 0.6971, 0.5211], ["Ge", "4e", 0.1589, 0.0507, 0.1638], ["Ge", "4e", 0.4861, 0.0195, 0.6879], ["Se", "4e", 0.0656, 0.2056, 0.2214], ["Se", "4e", 0.0996, 0.0887, 0.9406], ["Se", "4e", 0.253, 0.5575, 0.9575], ["Se", "4e", 0.3224, 0.5079, 0.286], ["Se", "4e", 0.4776, 0.7125, 0.7928]], "relaxed_in": "r²SCAN+rVV10", "starting_structure": "a calculated one from the Materials Project"}, "values": {"host_band_gap_eV": 2.15, "stable_charges": null, "transition_levels": [{"charges": "+1/-1", "above_valence_band_eV": null, "below_conduction_band_eV": null}]}, "ground_state": {"method": "r²SCAN+rVV10", "program": "our DFT code", "energy_above_hull_meV_per_atom": 0, "magnetic_order": "none"}, "notes_on_the_results": {"notes": ["Charges from +1 to −1 were calculated, in a supercell of 72 atoms whose images lie 12.1 Å apart. There, at one mean-value k-point, away from Γ, VASP relaxed 13 defect structures with PBEsol, and then, with r²SCAN+rVV10, the best at each charge that the defect held. A relaxation stops, often at its first step in the second functional, once it is predicted to gain under 4 meV more in the first or 8 meV in the second, and that gain is counted. One that runs out of steps may have up to 50 meV left. The size correction (after Kumagai and Oba) uses a static permittivity of 11.5 to 15.6 by axis. Of three sites it is on the one that is lowest at a charge of +1, by 0.22 and 0.56 eV in PBEsol. Its other charges were started only there, and on another site its levels may differ. Of the five sites that Se has, only three were calculated.", "VASP then ran HSE06 on two of the defect's structures and on the perfect cell, with the atoms held. Those are the states that were stable in r²SCAN or might become so, and the hybrid hasn't tested any other charge. The valence-band top is the perfect cell's highest level, moved by r²SCAN's step from its k-point to the true top, and the gap of 2.1 eV is HSE06's by our DFT code.", "As the Fermi level rises through the gap, the defect's charge seems to go from +1 to −1. (+1/−1) isn't settled: at a charge of 0, the search for a trapped electron found only one that has at most a quarter of its orbital on any one atom, and whose depth this method can't give. Such a carrier can still be a small polaron that one atom shares with its neighbours. By r²SCAN or r²SCAN+rVV10, with the self-interaction taken out, most that we examined had over two thirds of their orbital on seven atoms. Whatever that state's energy, the charges +1 and −1 cross 1.69 eV above the valence-band top and 0.46 eV below the conduction-band bottom, so the donor level is at least that deep. The charge of −1 may not be stable at all, since the state at a charge of 0 may lie lower.", "Counting from the valence-band top, the study from r²SCAN+rVV10's energies, in the same gap, has (+1/−1) unsettled at 1.57 eV.", "At a charge of +1, it has 3 Sr at 2.46 to 2.58 Å, where Se had 1 Ge at 2.36 Å (of which 1 Ge is now 3.97 Å away), and lies 0.8 Å off the site, and one Ge atom has moved 1.0 Å away from the defect's site. At a charge of −1, it has 3 Sr at 2.43 to 2.54 Å, where Se had 1 Ge at 2.36 Å (of which 1 Ge is now 2.98 Å away), and lies 1.0 Å off the site, and one Sr atom has moved 1.1 Å towards the defect's site."], "on_the_method": {"known_error": "Twenty donors' levels were 0.13 eV from measured ones on average, but the eight deeper than 0.1 eV were 0.3 off and the worst 1.2."}}, "run_times": {"this_property": ["Our DFT code, r²SCAN single point (36 atoms, 12 k-points): 48 s on 4 vCPUs (AMD EPYC).", "Our DFT code, r²SCAN single point (36 atoms, 54 k-points): 38 s on 16 vCPUs (AMD EPYC).", "Our DFT code, r²SCAN single point with band energies, 3 runs (36 atoms, 12 k-points): from 33 s (bands at 29 k-points) to 57 s (bands at 54 k-points) on 16 vCPUs (AMD EPYC), summing to 2.0 min.", "Our DFT code, HSE06 single point with band energies (36 atoms, 8 k-points, bands at 2 k-points): 6.0 min on 32 vCPUs (AMD EPYC).", "Our DFT code, r²SCAN single point with band energies (36 atoms, 24 k-points, bands at 4 k-points): 19 s on 16 vCPUs (AMD EPYC).", "Our DFT code, r²SCAN DFPT Γ-point phonons, permittivity and Born charges with their ground state (36 atoms, 24 k-points, further k-points of its own for the field's response): 7.3 min on 16 vCPUs (AMD EPYC).", "pydefect, finite-size charge corrections, 24 runs: 2 to 5 s each on 4 vCPUs (AMD EPYC), summing to 61 s.", "Its runs, timed or not, include those on the perfect crystal, and the semilocal search for the defect's structures."]}}